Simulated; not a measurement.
{"series": "Ta_W in monolayer WSe₂", "what_changes": "the biaxial strain", "about": "These values are gathered from the members' own records, and the series may have further members that aren't given here. A pair of members is compared in the methods that have both. The methods disagree on it if two put it in opposite orders, each by more than any stated margin, and it's otherwise too close to tell if one is within that margin. Signs are counted likewise. A percentage is null where the mean size is within the margin. Agreement between methods doesn't show that they're right.", "quantities": [{"quantity": "the neutral defect's formation energy, with every element from its own phase, in eV", "methods_and_checks": ["Plane-wave DFT, of single defects or pairs in free-standing monolayers, in cells of 72 to 252 sites at Γ, with no spin–orbit coupling. Each charge's lowest shape and spin was searched for, and charged cells are corrected to a lone defect. HSE06, r²SCAN+rVV10 and rev-vdW-DF2 are relaxed on their own lattices. The screened hybrid, whose exact exchange follows the sheet's screening, is a single point on HSE06's structure. X_Y is X on a site of Y, v a vacancy, ad an adatom and i an interstitial. The levels missed their lab check, by about 15% of the gap against 12 that were measured on substrates, and ordered those no better than chance. HSE06's type of doping was right in 24 of 26 cases. No formation energy was checked against a measurement."], "members": [{"member": "-2%", "note": "The defect overlaps its images, so this value depends on the cell's size. In r²SCAN+rVV10 it moves by +0.14 eV from Γ to the zone's boundary. In rev-vdW-DF2 a carrier spreads over the cell, unlike in HSE06.", "HSE06": -0.54, "r²SCAN+rVV10": -0.62, "rev-vdW-DF2": -0.49}, {"member": "0%", "note": "The defect overlaps its images, so this value depends on the cell's size. In r²SCAN+rVV10 it moves by +0.13 eV from Γ to the zone's boundary. In rev-vdW-DF2 a carrier spreads over the cell, unlike in HSE06.", "HSE06": -0.7, "r²SCAN+rVV10": -0.75, "rev-vdW-DF2": -0.61}, {"member": "+2%", "HSE06": -0.87, "r²SCAN+rVV10": -0.88, "rev-vdW-DF2": -0.71}, {"member": "+4%", "HSE06": -1.07, "r²SCAN+rVV10": -1.12, "rev-vdW-DF2": -0.9}], "agreement": {"margin": 0.1, "all methods": {"on_each_member's_sign": {"agree": 4, "disagree": 0}, "on_each_pair's_order": {"agree": 5, "disagree": 0, "too_close_to_tell": 1}}, "r²SCAN+rVV10 against HSE06": {"on_each_member's_sign": {"agree": 4, "disagree": 0}, "on_each_pair's_order": {"agree": 6, "disagree": 0}, "mean_difference": -0.0475, "mean_absolute_difference_as_percent_of_the_mean_size": 6.0, "mean_absolute_difference_in_changes_between_members_as_percent_of_their_mean_size": 11.9}, "rev-vdW-DF2 against HSE06": {"on_each_member's_sign": {"agree": 4, "disagree": 0}, "on_each_pair's_order": {"agree": 5, "disagree": 0, "too_close_to_tell": 1}, "mean_difference": 0.118, "mean_absolute_difference_as_percent_of_the_mean_size": 14.8, "mean_absolute_difference_in_changes_between_members_as_percent_of_their_mean_size": 24.4}}}, {"quantity": "the (+1/0) level, in eV above the middle of each method's own gap", "methods_and_checks": ["Plane-wave DFT, of single defects or pairs in free-standing monolayers, in cells of 72 to 252 sites at Γ, with no spin–orbit coupling. Each charge's lowest shape and spin was searched for, and charged cells are corrected to a lone defect. HSE06, r²SCAN+rVV10 and rev-vdW-DF2 are relaxed on their own lattices. The screened hybrid, whose exact exchange follows the sheet's screening, is a single point on HSE06's structure. X_Y is X on a site of Y, v a vacancy, ad an adatom and i an interstitial. The levels missed their lab check, by about 15% of the gap against 12 that were measured on substrates, and ordered those no better than chance. HSE06's type of doping was right in 24 of 26 cases. No formation energy was checked against a measurement."], "members": [{"member": "-2%", "note": "HSE06's gap is 2.15 eV. The defect overlaps its images, so this value depends on the cell's size.", "HSE06": -1.29, "screened hybrid": -1.26}, {"member": "0%", "note": "HSE06's gap is 2.08 eV. The defect overlaps its images, so this value depends on the cell's size.", "HSE06": -1.26, "screened hybrid": -1.21}, {"member": "+2%", "note": "HSE06's gap is 1.79 eV. The defect overlaps its images, so this value depends on the cell's size. In r²SCAN+rVV10 it moves by -0.17 eV from Γ to the zone's boundary. At the charge +1, r²SCAN+rVV10 has another shape or spin than HSE06, and rev-vdW-DF2 starts from that.", "HSE06": -1.11, "screened hybrid": -1.07, "r²SCAN+rVV10": -0.97}, {"member": "+4%", "note": "HSE06's gap is 1.49 eV. At the charge +1, r²SCAN+rVV10 has another shape or spin than HSE06, and rev-vdW-DF2 starts from that.", "HSE06": -0.96, "screened hybrid": -0.94, "r²SCAN+rVV10": -0.81, "rev-vdW-DF2": -0.8}], "agreement": {"margin": 0.1, "all methods": {"on_each_member's_sign": {"agree": 4, "disagree": 0}, "on_each_pair's_order": {"agree": 5, "disagree": 0, "too_close_to_tell": 1}}, "screened hybrid against HSE06": {"on_each_member's_sign": {"agree": 4, "disagree": 0}, "on_each_pair's_order": {"agree": 5, "disagree": 0, "too_close_to_tell": 1}, "mean_difference": 0.035, "mean_absolute_difference_as_percent_of_the_mean_size": 3.0, "mean_absolute_difference_in_changes_between_members_as_percent_of_their_mean_size": 8.8}, "r²SCAN+rVV10 against HSE06": {"on_each_member's_sign": {"agree": 2, "disagree": 0}, "on_each_pair's_order": {"agree": 1, "disagree": 0}, "mean_difference": 0.145, "mean_absolute_difference_as_percent_of_the_mean_size": 14.0, "mean_absolute_difference_in_changes_between_members_as_percent_of_their_mean_size": 6.7}}}, {"quantity": "the (0/-1) level, in eV above the middle of each method's own gap", "methods_and_checks": ["Plane-wave DFT, of single defects or pairs in free-standing monolayers, in cells of 72 to 252 sites at Γ, with no spin–orbit coupling. Each charge's lowest shape and spin was searched for, and charged cells are corrected to a lone defect. HSE06, r²SCAN+rVV10 and rev-vdW-DF2 are relaxed on their own lattices. The screened hybrid, whose exact exchange follows the sheet's screening, is a single point on HSE06's structure. X_Y is X on a site of Y, v a vacancy, ad an adatom and i an interstitial. The levels missed their lab check, by about 15% of the gap against 12 that were measured on substrates, and ordered those no better than chance. HSE06's type of doping was right in 24 of 26 cases. No formation energy was checked against a measurement."], "members": [{"member": "-2%", "note": "HSE06's gap is 2.15 eV. The defect overlaps its images, so this value depends on the cell's size. In r²SCAN+rVV10 it moves by -0.14 eV from Γ to the zone's boundary. In rev-vdW-DF2 and r²SCAN+rVV10 with spin–orbit coupling a carrier spreads over the cell, unlike in HSE06.", "HSE06": -0.55, "screened hybrid": -0.51, "r²SCAN+rVV10": -0.43, "rev-vdW-DF2": -0.33}, {"member": "0%", "note": "HSE06's gap is 2.08 eV. The defect overlaps its images, so this value depends on the cell's size. In r²SCAN+rVV10 it moves by -0.13 eV from Γ to the zone's boundary. In rev-vdW-DF2 and r²SCAN+rVV10 with spin–orbit coupling a carrier spreads over the cell, unlike in HSE06.", "HSE06": -0.51, "screened hybrid": -0.47, "r²SCAN+rVV10": -0.4, "rev-vdW-DF2": -0.36}, {"member": "+2%", "note": "HSE06's gap is 1.79 eV. In r²SCAN+rVV10 with spin–orbit coupling a carrier spreads over the cell, unlike in HSE06.", "HSE06": -0.35, "screened hybrid": -0.31, "r²SCAN+rVV10": -0.26, "rev-vdW-DF2": -0.25}, {"member": "+4%", "note": "HSE06's gap is 1.49 eV. In r²SCAN+rVV10 with spin–orbit coupling a carrier spreads over the cell, unlike in HSE06.", "HSE06": -0.19, "screened hybrid": -0.15, "r²SCAN+rVV10": -0.1, "rev-vdW-DF2": -0.11}], "agreement": {"margin": 0.1, "all methods": {"on_each_member's_sign": {"agree": 3, "disagree": 0, "too_close_to_tell": 1}, "on_each_pair's_order": {"agree": 4, "disagree": 0, "too_close_to_tell": 2}}, "screened hybrid against HSE06": {"on_each_member's_sign": {"agree": 4, "disagree": 0}, "on_each_pair's_order": {"agree": 5, "disagree": 0, "too_close_to_tell": 1}, "mean_difference": 0.04, "mean_absolute_difference_as_percent_of_the_mean_size": 10.0, "mean_absolute_difference_in_changes_between_members_as_percent_of_their_mean_size": 0.0}, "r²SCAN+rVV10 against HSE06": {"on_each_member's_sign": {"agree": 3, "disagree": 0, "too_close_to_tell": 1}, "on_each_pair's_order": {"agree": 5, "disagree": 0, "too_close_to_tell": 1}, "mean_difference": 0.103, "mean_absolute_difference_as_percent_of_the_mean_size": 25.6, "mean_absolute_difference_in_changes_between_members_as_percent_of_their_mean_size": 8.9}, "rev-vdW-DF2 against HSE06": {"on_each_member's_sign": {"agree": 4, "disagree": 0}, "on_each_pair's_order": {"agree": 4, "disagree": 0, "too_close_to_tell": 2}, "mean_difference": 0.138, "mean_absolute_difference_as_percent_of_the_mean_size": 34.4, "mean_absolute_difference_in_changes_between_members_as_percent_of_their_mean_size": 37.9}}}]}